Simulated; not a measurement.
{"formula": "SrBePaN3", "space_group": "P2_1/m", "property": "effective masses", "method": {"name": "r²SCAN without spin–orbit coupling or phonons, as the bare bands' conductivity masses, averaged over each edge's carriers at 300 K", "program": "The DFT code and BoltzTraP2 26.3.1", "known_error": "We have no test on f bands, whose masses depend strongly on the functional."}, "notes": ["A carrier's mass is the harmonic mean over directions.", "The distance to the next band is the least at one k-point, among the states within 0.1 eV of the edge.", "In reality an actinide's 5f bands are much changed by spin–orbit coupling and by correlation, which are left out, so the figures for any edge that is made of them are only a rough guide.", "Coordinates of k are in the reciprocal axes of the conventional cell.", "The remaining notes are on the crystal's structure and ground state.", "Few compounds of Pa have been made, so a missing competing phase is likelier than usual.", "The gap in r²SCAN is typically 20 to 30% too narrow, by our tests.", "With spin–orbit coupling a gap in r²SCAN is usually too narrow, so it needn't be nearer the real one than the gap without."], "caution": "Some of these results are doubtful; see the notes after them.", "values": {"electron_mass_mₑ": 2.4, "electron_masses_by_direction_mₑ": {"along b": 1.4, "at 10° from [10−1]": 2.3, "at 8° from [101]": 9.2}, "electron_density_of_states_mass_mₑ": 3.3, "effective_density_of_conduction_states_at_300_K_per_cm3": 1.5e+20, "conduction_bottom_at": "zone-boundary point k = (0.5, 0, −0.5)", "distance_to_the_next_conduction_band_eV": 0.1, "hole_mass_mₑ": 1.5, "hole_masses_by_direction_mₑ": {"along [101]": 0.84, "along b": 1.7, "at 3° from [10−1]": 5.5}, "hole_density_of_states_mass_mₑ": 3.4, "effective_density_of_valence_states_at_300_K_per_cm3": 1.6e+20, "valence_top_at": "near k = (0.5, 0.44, 0)", "distance_to_the_next_valence_band_eV": 0.0}, "structure": {"cell": {"a": 7.098, "b": 3.468, "c": 7.391, "beta": 102.24}, "sites": [["Sr", "2e", 0.226, 0.25, 0.1798], ["Be", "2e", 0.5986, 0.25, 0.0671], ["Pa", "2e", 0.1821, 0.25, 0.6645], ["N", "2e", 0.4808, 0.25, 0.847], ["N", "2e", 0.8415, 0.25, 0.1386], ["N", "2e", 0.853, 0.25, 0.5498]], "relaxed_in": "r²SCAN", "starting_structure": "a calculated one from the Alexandria database"}, "ground_state": {"method": "r²SCAN", "program": "dft", "energy_above_hull_meV_per_atom": 46, "magnetic_order": "none"}, "notes_on_the_results": {"notes": ["HSE06 puts the conduction bottom at Γ, so the electrons' masses may differ from these.", "HSE06 puts the valence top near k = (0, 0.24, 0.5), so the holes' masses may differ from these."]}, "run_times": {"this_property": ["r²SCAN single point with band energies, 2 runs (12 atoms, 48 k-points): 14 s (bands at 1 k-point) and 18 s (bands at 88 k-points) on 4 vCPUs (Intel Xeon).", "r²SCAN single point with band energies, 4 runs (12 atoms, 48 k-points): from 10 s (bands at 299 k-points) to 26 s (bands at 320 k-points) on 16 vCPUs (Intel Xeon), summing to 76 s.", "BoltzTraP2, band interpolation and Boltzmann transport (12 atoms, 8 bands, 612 irreducible k-points): 7 s on 4 vCPUs (AMD EPYC).", "Together these used 23 vCPU-minutes."]}}